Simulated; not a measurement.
{"formula": "Hg2MnTe3", "space_group": "P3m1", "property": "band gap", "method": {"name": "HSE06, without phonons or spin–orbit coupling", "program": "dft", "known_error": "In our tests on eight chalcogenides of divalent manganese, HSE06 missed the measured gap by 0.3 eV on average, and was about 1 eV too narrow in the one oxide."}, "notes": ["Whether the gap is direct is judged in the zone of the magnetic cell, which is twice as large as the crystal's primitive cell and folds its bands.", "Spin–orbit coupling, which is left out, may narrow this gap.", "In our tests on 257 tellurides, it took 0.2 eV off the gap in the median, and up to 0.6.", "HSE06 can hold up moments and open a false gap in a compound that is really a metal, as many with one d electron or a mixed valence are.", "HSE06 with spin–orbit coupling isn't set up here for magnets.", "The remaining notes are on the crystal's structure and ground state.", "A non-collinear magnetic order, of which none was calculated, may be lower.", "The ground state's two gaps alone don't show whether spin–orbit coupling has inverted the bands.", "r²SCAN+rVV10 can choose the wrong magnetic order, or give one to a crystal that really has none."], "caution": "The crystal's structure or ground state is in some doubt; see the notes after the results.", "values": {"band_gap_eV": 0.71, "gap_type": "direct", "least_direct_gap_eV": 0.71, "band_gap_with_spin_orbit_eV": null}, "structure": {"cell": {"a": 4.565, "c": 11.102}, "sites": [["Hg", "1a", 0, 0, 0], ["Hg", "1b", "1/3", "2/3", 0.3419], ["Mn", "1c", "2/3", "1/3", 0.6654], ["Te", "1a", 0, 0, 0.2533], ["Te", "1b", "1/3", "2/3", 0.5972], ["Te", "1c", "2/3", "1/3", 0.9101]], "relaxed_in": "r²SCAN+rVV10", "starting_structure": "a calculated one from the Materials Project"}, "ground_state": {"method": "r²SCAN+rVV10", "program": "dft", "energy_above_hull_meV_per_atom": 17, "band_gap_eV": 0.29, "band_gap_with_spin_orbit_eV": 0.1, "magnetic_order": "antiferromagnetic"}, "notes_on_the_results": {"notes": ["The remaining notes are on the crystal's structure and ground state.", "In its magnetic order, a distortion strains the crystal by up to 0.3% and shifts atoms by up to 0.02 Å, which is averaged out in the structure that is given.", "Calculated moments can open a gap as narrow as this crystal's in one that is really a metal, as r²SCAN's do in TaSe₂, though a real gap may also be wider."]}, "run_times": {"this_property": ["HSE06 single point with band energies, 2 runs (12 atoms, 30 k-points, spin-polarised): 52 s (bands at 2 k-points) and 82 s (bands at 9 k-points) on 16 vCPUs (AMD EPYC).", "HSE06 single point with band energies (12 atoms, 30 k-points, bands at 2 k-points, spin-polarised): 62 s on 32 vCPUs (Intel Xeon).", "PBEsol+U single point, 2 runs (12 atoms, 8 k-points, spin-polarised): 7 to 8 s each on 4 vCPUs (Intel Xeon).", "PBEsol+U search for the lowest filling of the orbitals (12 atoms, 8 k-points, spin-polarised, light settings): 8 s on 4 vCPUs (Intel Xeon).", "Together these used 70 vCPU-minutes."]}}